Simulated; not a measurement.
{"formula": "C26H16F8P2", "space_group": "P-1", "property": "spin–orbit splittings at the band edges", "method": {"name": "r²SCAN with spin–orbit coupling", "program": "dft", "known_error": "In our tests on 11 semiconductors with no atom heavier than tellurium, r²SCAN's split-off energies were typically 5% under the measured ones (in Carrier and Wei, arXiv:cond-mat/0403409), while its gaps are usually too narrow, and its spin splittings have had only one test against measurement (Sakano et al., arXiv:1205.3005)."}, "notes": ["The bands, and so the gap, were made self-consistent with spin–orbit coupling, with no atom moved.", "The crystal has an inversion, which with time reversal keeps every level twofold, so no band's spins are split.", "Coordinates of k are in the reciprocal axes of the conventional cell.", "The remaining notes are on the crystal's structure and ground state.", "In a crystal of molecules, the gap in r²SCAN+rVV10 was typically 35 to 45% narrower than by G₀W₀ in our tests."], "caution": "The crystal's structure or ground state is in some doubt; see the notes after the results.", "values": {"r²SCAN_gap_without_the_coupling_eV": 3.25, "r²SCAN_gap_with_the_coupling_eV": 3.25, "valence_top_at": "Γ", "conduction_bottom_at": "near k = (0.42, 0.42, −0.33)", "valence_spin_splitting_meV": 0, "valence_spin_splitting_coefficient_α_eV_Å": 0, "conduction_spin_splitting_meV": 0, "conduction_spin_splitting_coefficient_α_eV_Å": 0}, "structure": {"cell": {"a": 7.203, "b": 8.954, "c": 9.18, "alpha": 111.54, "beta": 97.36, "gamma": 96.13}, "sites": [["C", "2i", 0.0055, 0.29, 0.0211], ["C", "2i", 0.0063, 0.9577, 0.199], ["C", "2i", 0.0901, 0.8649, 0.0773], ["C", "2i", 0.1699, 0.0907, 0.7695], ["C", "2i", 0.1825, 0.3461, 0.9984], ["C", "2i", 0.2013, 0.6332, 0.4568], ["C", "2i", 0.2599, 0.2456, 0.8758], ["C", "2i", 0.2151, 0.4793, 0.4532], ["C", "2i", 0.2628, 0.7762, 0.5919], ["C", "2i", 0.292, 0.4652, 0.5931], ["C", "2i", 0.347, 0.7537, 0.7262], ["C", "2i", 0.3601, 0.6027, 0.7315], ["C", "2i", 0.4755, 0.051, 0.5802], ["H", "2i", 0.0576, 0.6322, 0.8842], ["H", "2i", 0.1634, 0.3741, 0.344], ["H", "2i", 0.2266, 0.9138, 0.0612], ["H", "2i", 0.2599, 0.4663, 0.0737], ["H", "2i", 0.2981, 0.3453, 0.594], ["H", "2i", 0.4248, 0.9509, 0.3206], ["H", "2i", 0.4822, 0.1775, 0.5927], ["H", "2i", 0.4229, 0.5945, 0.8413], ["P", "2i", 0.2278, 0.97, 0.5771], ["F", "2i", 0.1017, 0.1073, 0.2958], ["F", "2i", 0.1225, 0.6453, 0.3209], ["F", "2i", 0.434, 0.3047, 0.8591], ["F", "2i", 0.4198, 0.8866, 0.859]], "relaxed_in": "r²SCAN+rVV10", "starting_structure": "a measured one from the Crystallography Open Database"}, "ground_state": {"method": "r²SCAN+rVV10", "program": "dft", "energy_above_hull_meV_per_atom": 321, "magnetic_order": "none"}, "notes_on_the_results": {"notes": ["Without the coupling, neither edge is a threefold level that lies clear of the other bands, so no split-off energy is given.", "The remaining notes are on the crystal's structure and ground state.", "The crystal's relaxation moved far from the starting structure.", "Its volume ends 10% smaller and its cell's c ends 7% shorter than in the measured structure from which it began. The calculation leaves out thermal and zero-point expansion."]}, "run_times": {"this_property": ["r²SCAN single point, 2 runs (52 atoms): 19 s (24 k-points) and 41 s (80 k-points) on 16 vCPUs (Intel Xeon).", "r²SCAN single point with band energies, 3 runs (52 atoms, 24 k-points): from 6 s (bands at 15 k-points) to 18 s (bands at 107 k-points) on 16 vCPUs (AMD EPYC), summing to 36 s.", "r²SCAN+SOC single point with band energies (52 atoms, 24 k-points, with a search for the band edges over many further k-points): 17 s on 16 vCPUs (AMD EPYC).", "Together these used 30 vCPU-minutes."]}}